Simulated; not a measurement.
{"formula": "C12H20N6O2", "space_group": "P-1", "property": "band gap", "method": {"name": "HSE06, without phonons or spin–orbit coupling, but for the values that name the coupling", "program": "dft", "known_error": "In our tests on crystals of molecules or rare-gas atoms, HSE06's gap was 2 to 4.6 eV narrower than our G₀W₀'s and 3.8 narrower than one measured band gap, though 0.3 above one edge of absorption."}, "notes": ["Coordinates of k are in the reciprocal axes of the conventional cell."], "values": {"band_gap_eV": 5.59, "gap_type": "indirect", "valence_top_at": "zone-boundary point k = (0.5, −0.5, 0)", "conduction_bottom_at": "zone-boundary point k = (0.5, 0, 0)", "least_direct_gap_eV": 5.64, "least_direct_gap_at": "zone-boundary point k = (0.5, 0, 0)", "band_gap_with_spin_orbit_eV": 5.59}, "structure": {"cell": {"a": 6.296, "b": 7.164, "c": 7.663, "alpha": 93.66, "beta": 109.47, "gamma": 94.28}, "sites": [["C", "2i", 0.0316, 0.255, 0.4711], ["C", "2i", 0.1543, 0.8137, 0.8801], ["C", "2i", 0.2319, 0.6317, 0.9615], ["C", "2i", 0.2499, 0.3463, 0.4712], ["C", "2i", 0.3151, 0.895, 0.6342], ["C", "2i", 0.4703, 0.5967, 0.9692], ["H", "2i", -0.0135, 0.8359, 0.8854], ["H", "2i", 0.113, 0.5127, 0.8807], ["H", "2i", 0.2294, 0.4829, 0.4151], ["H", "2i", 0.2225, 0.638, 0.102], ["H", "2i", 0.2727, 0.9338, 0.9571], ["H", "2i", 0.3179, 0.913, 0.3605], ["H", "2i", 0.32, 0.2591, 0.3859], ["H", "2i", 0.3681, 0.3652, 0.6135], ["H", "2i", 0.4066, 0.2934, 0.9373], ["H", "2i", 0.4857, 0.6079, 0.8317], ["O", "2i", 0.5005, 0.0234, 0.2626], ["N", "2i", 0.0183, 0.774, 0.3798], ["N", "2i", 0.1434, 0.8143, 0.6874], ["N", "2i", 0.2348, 0.8636, 0.4464]], "relaxed_in": "r²SCAN+rVV10", "starting_structure": "a measured one from the Crystallography Open Database"}, "ground_state": {"method": "r²SCAN+rVV10", "program": "dft", "energy_above_hull_meV_per_atom": 142, "band_gap_eV": 4.58, "magnetic_order": "none"}, "notes_on_the_results": {"notes": ["Spin–orbit coupling doesn't change the gap in r²SCAN on this structure, and so is taken not to change HSE06's."]}, "run_times": {"this_property": ["HSE06 single point with band energies (40 atoms, 18 k-points, bands at 7 k-points): 18 s on 16 vCPUs (AMD EPYC).", "r²SCAN single point, 2 runs (40 atoms): 7 s (36 k-points) and 13 s (144 k-points) on 16 vCPUs (AMD EPYC).", "r²SCAN single point with band energies, 3 runs (40 atoms, 36 k-points): from 7 s (bands at 15 k-points) to 10 s (bands at 29 k-points) on 16 vCPUs (AMD EPYC), summing to 27 s.", "r²SCAN+SOC single point with band energies (40 atoms, 36 k-points, with a search for the band edges over many further k-points): 17 s on 16 vCPUs (AMD EPYC).", "Together these used 22 vCPU-minutes.", "Of these, the runs added for a study of the band edges with spin–orbit coupling (methods run: r²SCAN, r²SCAN+SOC) used 17 vCPU-minutes.", "A calculation may also rest on runs that weren't added for it."]}}